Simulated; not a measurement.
{"what": "the C 1s and Si 2p XPS lines at a defect", "defect": "interstitial H", "place": "4.9 Å into the 4H-SiC from interface 1, the Si face, (0001), of 4H-SiC under nitrided SiO₂", "stack": "nitrided SiO₂ on the polar faces of 4H-SiC", "series": ["XPS lines: interstitial H in a stack of nitrided SiO₂ on the polar faces of 4H-SiC, by its depth at interface 1, the Si face, (0001), of 4H-SiC under nitrided SiO₂"], "model": "The clean cell has 283 atoms and is 11.1 × 11.1 Å in the plane. It repeats 15 Å of 4H-SiC and 12 Å of amorphous SiO₂, with no vacuum. In the plane the 4H-SiC has r²SCAN's lattice constant (a = 3.078 Å). The film is one small, fully bonded network of about 2.3 g/cm³, which stands in for the glass. It has five N atoms near interface 1, but its band edges and permittivity are taken as the pure oxide's. Interface 1 has six Si–O and five Si–N bonds to the film, with one C adatom on three Si. Interface 2 has three C–Si and three C–O bonds to the film, with eight threefold N atoms in place of C. The cell is one of 48 networks that were annealed by switching bonds under a model of springs, with three H atoms on chosen sorts of site. The learned potential PET-MAD relaxed the lowest, and r²SCAN chose among eight for a low energy, a clean gap, a small field in the channel and a usual density. The cell was aged until 47 anneals and pushes with PET-MAD proposed nothing that r²SCAN put 0.01 eV lower. r²SCAN then relaxed its atoms and its period. A real interface has many local structures, and this is only one.", "method": "XPS binding energies by ΔSCF in VASP 6.6.1, with plane waves to 420 eV and PAW potentials, in the screened hybrid HSE06, the meta-GGA r²SCAN and the GGA PBEsol, each self-consistent. A binding energy is the total energy with one core electron taken from one atom, less the ground state's, with the atoms held. The valence electrons relax about the hole. The hole is spherical and has no spin, and the other core electrons are frozen, so there are no multiplets, spin–orbit splittings, satellites or widths. The structures were relaxed beforehand in our DFT code's HSE06. The runs have the one k-point (¼, ¼, ¼). The electron leaves the cell, and the hole's periodic images are removed by this study's own solution of Komsa and Pasquarello's model, with the layers' calculated optical permittivities. That leaves a lone hole at its nearest interface, with the thick layer on each side going on for ever, and with any layer of under 8.5 Å between them as it is. No layer has free carriers. The defect has the lowest form that a search found near its site, from starts that were built by rule or proposed by learned potentials. It's named as it was built, and its bonds show what it became. Only a few of the added and near atoms have a hole. Most near ones were picked for a bond to an added atom or for the largest change of their potential in our DFT code, so they aren't typical. Each charge has the spin that a search for lower electronic states found in our DFT code, and keeps it with the hole. Of the charges that stayed at the defect, those given are up to three that HSE06 has lowest as the Fermi level crosses the gap of 4H-SiC, with the one at its top, and the neutral one of a bare O vacancy. None under −4 was tried, and those over +4 only for some impurities and added protons. The defect's own images are removed by that model too, with static permittivities, and its cell is lined up with the clean stack at the far atoms. The PAW files are C, H, N, O and Si_GW. VASP's warning from BRMIX comes once, as a charged cell's run starts from neutral atoms' densities, and is harmless there. Where mixing didn't settle, a run went on by direct minimisation, and any error from FEXCP is that first try's.", "known_errors": "Against measurements, this study's HSE06 values (r²SCAN's at metals) were off on average by 0.32 eV (28.4%) in 55 shifts of atoms at interfaces or defects (with the right sign in 50 of the 51 of 0.3 eV or more), 0.33 eV (12.1%) in 16 shifts between layers (with the right sign in 16 of the 16 of 0.3 eV or more) and 0.42 eV (42% of a typical shift of 1 eV) in 38 lines counted from another element's or from a metal's Fermi level. Our marks are 25% with nine right signs in ten for each of the first two groups, and 0.5 eV for the third. By those, the first misses. Without GeO₂'s values, whose miss led us to change Ge's PAW file, the first group was 0.29 eV (26.6%) off, and the first misses. 49 more measured values have no calculated one. A measured peak's assignment to a bonding is itself often inferred, and some were measured on another shell, as Ga's and Ge's 3d. Of the shifts in the first two groups, Si's 36 were 0.20 eV (10.8%) off. As a test of the frozen core, HSE06's shifts between gas molecules were set against all-electron ΔSCF in PySCF: C 1s was, on average over 6 shifts, 0.09 eV (2%) off, mostly too large; Si 2p was, on average over 5 shifts, 0.26 eV (12%) too large. In r²SCAN, a cell of twice the area moved six shifts in three clean stacks by up to 0.04 eV (4% of a shift of 1 eV), and a 4 × 4 mesh of k-points by up to 0.01. A shift between two layers includes this model's interface dipole. Its error can only be judged from the band offsets, which have the functional's own error too. Over this study's defects the size checks average 0.02, 0.03 and 0.07 eV at charges 0, ±1 and ±2 (about 9, 3 and 6% of the initial-state changes), though far-reaching forms have none. At ±3 and ±4, where few have one, the correction for the defect's images averages 0.4 eV (25%). No higher charge has one, so those are the least sure. ", "conventions": "A shift is positive where the binding energy is higher, and counts from a layer's mean line in the clean stack: C 1s and Si 2p from that of the 4H-SiC. A mean line is that of the layer's regular inner atoms, with their mean initial state and the mean screening of up to three of them. A shift's initial-state part is that of the core's Kohn–Sham level in the ground state, and its final-state part is the rest, which comes from how the hole is screened. Each binding energy is calculated as a difference from the same line in a gas, and put on an absolute scale by the measured C 1s at 290.91 eV in CH₄ (as given in Huang, J. Chem. Theory Comput., 20, 7990, 2024) and Si 2p at 107.3 eV in SiH₄ (as given in Ozaki, arXiv:1607.05544, 2016). A shift uses no measured value. The valence edge of 4H-SiC is its bulk's, at the layer's middle in the clean stack, in each functional's own bands, and a crystal's includes spin–orbit coupling. Its distance from this cell's last filled level is our DFT code's, with r²SCAN's for PBEsol. A measurement from the Fermi level is higher by that level's height over the edge. An IAO charge is an atom's charge in our DFT code's intrinsic atomic orbitals, in HSE06, without the hole. Atoms keep their numbers in the clean stack. A depth counts from the plane that divides two layers, which an interface's own atoms can lie on either side of. Interface 1 is the Si face, (0001), of 4H-SiC under nitrided SiO₂. Interface 2 is the C face, (000-1), of 4H-SiC under nitrided SiO₂. Added atoms follow the last. A change is an atom's binding energy with the defect, less its own in the clean stack. Places in Å count from the defect's centre, with z across the layers. A size check is what a cell of twice the area, relaxed again, would add to a line's initial-state part, going by the potential at that atom in our DFT code's HSE06. The values don't include it.", "mean_lines_of_the_clean_stack": [{"line": "Si 2p", "layer": "4H-SiC", "inner_atoms": 60, "of_which_a_hole_counts_in_the_mean": 1, "shift_eV": "the zero", "Si 2p binding energy from the valence edge of 4H-SiC, eV": {"HSE06": 99.23, "r²SCAN": 99.57, "PBEsol": 99.78}, "standard_deviation_of_their_initial_state_shifts_in_PBEsol_eV": 0.13, "slope_of_the_layer's_initial_state_shifts_along_z_in_PBEsol_eV_per_nm": -0.12, "part of the line that is screening by the other layers, in the continuum model, eV": 0.04}, {"line": "C 1s", "layer": "4H-SiC", "inner_atoms": 60, "of_which_a_hole_counts_in_the_mean": 1, "shift_eV": "the zero", "C 1s binding energy from the valence edge of 4H-SiC, eV": {"HSE06": 281.51, "r²SCAN": 281.8, "PBEsol": 282.26}, "standard_deviation_of_their_initial_state_shifts_in_PBEsol_eV": 0.09, "slope_of_the_layer's_initial_state_shifts_along_z_in_PBEsol_eV_per_nm": -0.12, "part of the line that is screening by the other layers, in the continuum model, eV": 0.04}, {"line": "Si 2p", "layer": "amorphous SiO₂", "inner_atoms": 17, "of_which_a_hole_counts_in_the_mean": 3, "shift_eV": {"HSE06": 2.66, "r²SCAN": 2.72, "PBEsol": 2.51}, "Si 2p binding energy from the valence edge of 4H-SiC, eV": {"HSE06": 101.89, "r²SCAN": 102.29, "PBEsol": 102.29}, "standard_deviation_of_their_initial_state_shifts_in_PBEsol_eV": 0.18, "slope_of_the_layer's_initial_state_shifts_along_z_in_PBEsol_eV_per_nm": -0.11, "part of the line that is screening by the other layers, in the continuum model, eV": -0.16}], "the_same_atoms_in_the_clean_stack": [{"atom": "C121", "place": "3.9 Å into the 4H-SiC from interface 1", "bonds_angstrom": {"Si150": 1.878, "Si144": 1.879, "Si136": 1.889, "Si106": 1.903}, "iao_charge": -1.06, "C 1s shift, eV": {"HSE06": 0.01, "r²SCAN": 0.01, "PBEsol": 0.01}, "parts_of_PBEsol's_shift_eV": {"initial_state": 0.0, "final_state": 0.01}}, {"atom": "Si81", "place": "6.4 Å into the 4H-SiC from interface 2", "bonds_angstrom": {"C66": 1.878, "C67": 1.885, "C69": 1.886, "C96": 1.896}, "iao_charge": 1.06, "Si 2p shift, eV": {"HSE06": 0.03, "r²SCAN": 0.02, "PBEsol": 0.02}, "parts_of_PBEsol's_shift_eV": {"initial_state": 0.02, "final_state": 0.0}}, {"atom": "Si106", "place": "5.8 Å into the 4H-SiC from interface 1", "bonds_angstrom": {"C91": 1.881, "C105": 1.885, "C99": 1.887, "C121": 1.903}, "iao_charge": 1.05, "Si 2p shift, eV": {"HSE06": 0.04, "r²SCAN": 0.04, "PBEsol": 0.04}, "parts_of_PBEsol's_shift_eV": {"initial_state": 0.05, "final_state": -0.01}}], "with_the_defect": [{"charge": "+1", "net_spin_moment_mu_B": 0, "Fermi levels at which our DFT code's HSE06 has it lowest of the charges that stayed at the defect, in eV over the valence edge of 4H-SiC where that layer comes nearest, in a gap of 3.13 eV": [0.0, 1.78], "place": "4.5 Å into the 4H-SiC from interface 1", "new_bonds_angstrom": {"Si106–H284": 1.76, "C121–H284": 1.11}, "atoms_with_a_hole": [{"atom": "C121", "which": "bonded to the added H", "place": "3.8 Å into the 4H-SiC from interface 1", "bonds_angstrom": {"H284": 1.107, "Si150": 1.898, "Si144": 1.926, "Si136": 1.973}, "iao_charge": -0.97, "C 1s shift, eV": {"HSE06": 1.6, "r²SCAN": 1.61, "PBEsol": 1.45}, "parts_of_PBEsol's_shift_eV": {"initial_state": 1.49, "final_state": -0.04}, "change_eV": {"HSE06": 1.59, "r²SCAN": 1.6, "PBEsol": 1.45}, "parts_of_PBEsol's_change_eV": {"initial_state": 1.48, "final_state": -0.03}, "size_check_eV": 0.04}, {"atom": "Si81", "which": "4.7 Å from the defect's centre", "place": "6.4 Å into the 4H-SiC from interface 2", "bonds_angstrom": {"C66": 1.875, "C69": 1.882, "C67": 1.886, "C96": 1.907}, "iao_charge": 1.07, "Si 2p shift, eV": {"HSE06": 0.33, "r²SCAN": 0.33, "PBEsol": 0.3}, "parts_of_PBEsol's_shift_eV": {"initial_state": 0.32, "final_state": -0.02}, "change_eV": {"HSE06": 0.31, "r²SCAN": 0.3, "PBEsol": 0.28}, "parts_of_PBEsol's_change_eV": {"initial_state": 0.29, "final_state": -0.01}, "size_check_eV": 0.01}, {"atom": "Si106", "which": "bonded to the added H", "place": "6.0 Å into the 4H-SiC from interface 1", "bonds_angstrom": {"H284": 1.755, "C99": 1.822, "C105": 1.838, "C91": 1.86}, "iao_charge": 1.11, "Si 2p shift, eV": {"HSE06": 1.18, "r²SCAN": 1.11, "PBEsol": 1.04}, "parts_of_PBEsol's_shift_eV": {"initial_state": 1.13, "final_state": -0.09}, "change_eV": {"HSE06": 1.14, "r²SCAN": 1.07, "PBEsol": 0.99}, "parts_of_PBEsol's_change_eV": {"initial_state": 1.08, "final_state": -0.09}, "size_check_eV": -0.02}], "near_atoms_angstrom": {"H284": [0.0, 0.0, 0.0], "C121": [-0.81, 0.24, 0.72], "Si106": [-0.92, 0.28, -1.47], "Si136": [0.93, 0.81, 1.44], "C91": [0.82, 0.74, -1.92], "C131": [2.1, -0.47, 0.69], "Si150": [-1.3, -1.49, 1.32], "Si116": [2.12, -0.48, -1.24], "C105": [-1.31, -1.46, -1.9], "C124": [-0.03, -2.7, 0.67], "C122": [1.31, 2.44, 0.57], "Si144": [-2.13, 1.55, 1.22], "Si109": [-0.02, -2.7, -1.24], "Si107": [1.29, 2.46, -1.3], "Si141": [1.67, -2.22, 1.31], "C99": [-2.18, 1.5, -1.94], "C96": [1.69, -2.2, -1.87], "Si81": [1.69, -2.2, -3.77]}, "PBEsol's initial-state changes of the near atoms' lines, with no hole, eV": {"C121 1s": 1.48, "Si106 2p": 1.08, "Si136 2p": 0.77, "C91 1s": 0.64, "C131 1s": 0.54, "Si150 2p": 0.47, "Si116 2p": 0.48, "C105 1s": 0.56, "C124 1s": 0.41, "C122 1s": 0.5, "Si144 2p": 0.77, "Si109 2p": 0.42, "Si107 2p": 0.44, "Si141 2p": 0.36, "C99 1s": 0.58, "C96 1s": 0.36}}, {"charge": "−1", "net_spin_moment_mu_B": 0, "Fermi levels at which our DFT code's HSE06 has it lowest of the charges that stayed at the defect, in eV over the valence edge of 4H-SiC where that layer comes nearest, in a gap of 3.13 eV": [1.78, 3.13], "place": "7.1 Å into the 4H-SiC from interface 2", "new_bonds_angstrom": {"Si76–H284": 1.83, "Si81–H284": 1.78, "Si87–H284": 1.8, "Si116–H284": 1.82}, "atoms_with_a_hole": [{"atom": "C121", "which": "4.9 Å from the defect's centre", "place": "3.8 Å into the 4H-SiC from interface 1", "bonds_angstrom": {"Si144": 1.874, "Si150": 1.874, "Si136": 1.89, "Si106": 1.906}, "iao_charge": -1.06, "C 1s shift, eV": {"HSE06": -0.29, "r²SCAN": -0.29, "PBEsol": -0.28}, "parts_of_PBEsol's_shift_eV": {"initial_state": -0.29, "final_state": 0.01}, "change_eV": {"HSE06": -0.31, "r²SCAN": -0.3, "PBEsol": -0.28}, "parts_of_PBEsol's_change_eV": {"initial_state": -0.29, "final_state": 0.01}, "size_check_eV": -0.01}, {"atom": "Si81", "which": "bonded to the added H", "place": "6.5 Å into the 4H-SiC from interface 2", "bonds_angstrom": {"H284": 1.775, "C67": 1.896, "C69": 1.897, "C96": 1.909, "C66": 1.94}, "iao_charge": 1.06, "Si 2p shift, eV": {"HSE06": -0.52, "r²SCAN": -0.51, "PBEsol": -0.49}, "parts_of_PBEsol's_shift_eV": {"initial_state": -0.43, "final_state": -0.06}, "change_eV": {"HSE06": -0.55, "r²SCAN": -0.54, "PBEsol": -0.51}, "parts_of_PBEsol's_change_eV": {"initial_state": -0.45, "final_state": -0.06}, "size_check_eV": -0.01}, {"atom": "Si106", "which": "3.6 Å from the defect's centre", "place": "5.7 Å into the 4H-SiC from interface 1", "bonds_angstrom": {"C91": 1.855, "C99": 1.886, "C105": 1.889, "C121": 1.906}, "iao_charge": 1.06, "Si 2p shift, eV": {"HSE06": -0.35, "r²SCAN": -0.35, "PBEsol": -0.32}, "parts_of_PBEsol's_shift_eV": {"initial_state": -0.32, "final_state": 0.0}, "change_eV": {"HSE06": -0.4, "r²SCAN": -0.39, "PBEsol": -0.37}, "parts_of_PBEsol's_change_eV": {"initial_state": -0.37, "final_state": 0.0}, "size_check_eV": -0.01}], "near_atoms_angstrom": {"H284": [0.0, 0.0, 0.0], "Si81": [-0.41, -1.62, -0.6], "Si87": [1.62, 0.49, -0.61], "Si116": [-0.01, 0.02, 1.82], "Si76": [-1.24, 1.2, -0.63], "C91": [-1.32, 1.27, 1.26], "C96": [-0.45, -1.75, 1.31], "C102": [1.74, 0.52, 1.29], "C69": [1.3, -1.24, -1.31], "C67": [-1.76, -0.49, -1.31], "C62": [0.43, 1.79, -1.29], "Si107": [-0.84, 2.96, 1.84], "Si86": [2.56, -2.44, -0.64], "Si113": [0.84, -2.94, 1.91], "Si117": [2.99, -0.72, 1.9], "Si90": [-3.43, -0.96, -0.65], "Si109": [-2.15, -2.2, 1.9], "Si106": [-2.99, 0.77, 1.88], "C121": [-2.98, 0.78, 3.79]}, "PBEsol's initial-state changes of the near atoms' lines, with no hole, eV": {"Si81 2p": -0.45, "Si87 2p": -0.44, "Si116 2p": -0.43, "Si76 2p": -0.45, "C91 1s": -0.52, "C96 1s": -0.56, "C102 1s": -0.54, "C69 1s": -0.58, "C67 1s": -0.56, "C62 1s": -0.55, "Si107 2p": -0.37, "Si86 2p": -0.38, "Si113 2p": -0.38, "Si117 2p": -0.37, "Si90 2p": -0.38, "Si109 2p": -0.38}}], "agreement_of_the_functionals_on_the_changes": {"margin": 0.1, "all methods": {"on_each_atom's_sign": {"agree": 6, "disagree": 0}, "on_each_pair's_order": {"agree": 14, "disagree": 0, "too_close_to_tell": 1}}, "r²SCAN against HSE06": {"on_each_atom's_sign": {"agree": 6, "disagree": 0}, "on_each_pair's_order": {"agree": 14, "disagree": 0, "too_close_to_tell": 1}, "mean_difference": -0.00667, "mean_absolute_difference_as_percent_of_the_mean_size": 2.8, "mean_absolute_difference_in_changes_between_atoms_as_percent_of_their_mean_size": 2.9}, "PBEsol against HSE06": {"on_each_atom's_sign": {"agree": 6, "disagree": 0}, "on_each_pair's_order": {"agree": 14, "disagree": 0, "too_close_to_tell": 1}, "mean_difference": -0.0367, "mean_absolute_difference_as_percent_of_the_mean_size": 9.8, "mean_absolute_difference_in_changes_between_atoms_as_percent_of_their_mean_size": 9.5}}, "median minutes for one hole on 32 CPUs, with each functional starting from the last one's orbitals": {"PBEsol": 3.2, "r²SCAN": 4.1, "HSE06": 22.8}, "run_times": ["single points of the ground state in VASP, in PBEsol, then r²SCAN, then HSE06, 3 runs (283 to 284 atoms): 1,672 to 2,586 s each on 32 vCPUs (AMD EPYC).", "single points with a core hole in VASP, in PBEsol, then r²SCAN, then HSE06, 14 runs (283 to 284 atoms): 1,312 to 2,102 s each on 32 vCPUs (AMD EPYC, Intel Xeon)."]}